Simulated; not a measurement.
{"formula": "PrHAt2", "space_group": "R3m", "property": "refractive index and optical absorption", "method": {"name": "r²SCAN+rVV10 by independent particles, moved to HSE06's gap, without excitons, local fields, phonons or spin–orbit coupling", "program": "our DFT code", "known_error": "We have no test with 4f electrons held in the core, and in our tests on 54 other crystals with direct gaps over 1.2 eV, it missed the refractive index measured below the gap by 3% on average."}, "notes": ["The onsets rest on HSE06's gap, which is too narrow in such halides, and leave out excitons, which lower a real edge and so take back part of that error. In our tests on five, that gap lay from 1.5 eV under the measured edge of absorption to 0.3 above it.", "Coordinates of k are in the reciprocal axes of the conventional cell.", "The remaining notes are on the crystal's structure and ground state.", "Nearly all the compounds of At from which the hull is built are copies of like elements' compounds, so a missing competing phase is likelier than usual.", "Pr is calculated as trivalent, with its 4f electrons held in the core, so their moment and levels are left out. Its PAW file is pslibrary's, regenerated with an added f projector that was set by agreement with VASP.", "Spin–orbit coupling, left out unless a result names it, is strong in At. In our r²SCAN tests it raised four astatides' formation energies by 0.2 eV per At atom, lowered KAtF₄'s by as much, and narrowed the astatides' gaps by up to 0.9 eV.", "The gap in r²SCAN+rVV10 is usually too narrow, but the 4f levels that are left out, above all Pr's and Tb's, can really lie inside a wide gap, and make the real one narrower still.", "With spin–orbit coupling a gap in r²SCAN+rVV10 is usually too narrow, so it needn't be nearer the real one than the gap without.", "The ground state's values with spin–orbit coupling are our DFT code's without it, plus the changes that VASP finds in r²SCAN, since our DFT code can't add it with our PAW files that hold 4f electrons in the core."], "caution": "Some of these results are doubtful; see the notes after them.", "values": {"refractive_index_at_long_wavelengths": 2.46, "electronic_permittivity": 6.06, "refractive_index_at_589_nm": 2.62, "birefringence_at_long_wavelengths": 0.013, "birefringence_at_589_nm": 0.003, "abbe_number": 12, "onset_of_direct_absorption_at_1_per_μm_eV": 3.52, "onset_above_band_gap_eV": 0.32, "onset_of_direct_absorption_at_10_per_μm_eV": 3.63, "direct_absorption_at_589_nm_per_μm": 0, "efficiency_of_an_ideal_solar_cell_0.5_μm_thick_by_direct_absorption_percent": 1.1}, "structure": {"cell": {"a": 4.199, "c": 24.085}, "sites": [["Pr", "3a", 0, 0, 0], ["H", "3a", 0, 0, 0.3333], ["At", "3a", 0, 0, 0.5723], ["At", "3a", 0, 0, 0.7609]], "relaxed_in": "r²SCAN+rVV10", "starting_structure": "a guess, made by putting other elements into another crystal's structure, with its cell estimated from like compounds, by learned potentials and a fit to DFT's volumes"}, "ground_state": {"method": "r²SCAN+rVV10", "program": "our DFT code", "energy_above_hull_meV_per_atom": 0, "magnetic_order_without_4f_moments": "none"}, "notes_on_the_results": {"notes": ["Every transition is moved up by 0.32 eV, which makes the least direct gap 3.45 eV, as in HSE06. The band gap in HSE06 is 3.20 eV, and without phonons nothing is absorbed between the two.", "The transition across r²SCAN+rVV10's least direct gap, at the zone-boundary point k = (0, 0, 1.5), is forbidden or nearly so: its Kane energy 2|p|²/m is under 0.01 eV. The first transition at that point whose mean Kane energy is 1 eV or more lies 0.17 eV higher.", "The polarisations' onsets lie close together: their spread, from where one reaches 1 per μm to where all do, is 0.05 eV.", "Up to 10 eV, the mean ε₂, smoothed by 0.1 eV, has peaks of 13 at 5.4 eV and 4.8 at 8.5 eV.", "Local fields would lower the index and the absorption most for light polarised perpendicular to its layers. In our tests on four layered semiconductors, that index less the one within the layers was 0.2 to 0.6 too high, so a large birefringence may be half the real one, and a small one many times too small or of the wrong sign. If p, d or f levels of At form a band edge, spin–orbit coupling mixes them, which can brighten a weak or forbidden transition, though not one that parity forbids. The 4f electrons of Pr are held in the core, so every transition from or to them is missing, and the real crystal can absorb light below these onsets.", "Spin–orbit coupling, which is left out, narrows the least direct gap by an estimated 0.65 eV, and may move the onsets by as much. A solar cell's efficiency could be far from this one.", "The remaining notes are on the crystal's structure and ground state.", "The ground state's band edges weren't searched for again with spin–orbit coupling, so its gap with that may be too wide."]}, "run_times": {"this_property": ["Our DFT code, HSE06 single point with band energies (4 atoms, 100 k-points, bands at 2 k-points): 34 s on 16 vCPUs (Intel Xeon).", "Our DFT code, r²SCAN+rVV10 single point with independent-particle optics, 2 runs (4 atoms, 196 k-points): 17 s (1 k-point for the optics, 15 empty bands) and 3.5 min (28 empty bands, k·p interpolation between the k-points) on 4 vCPUs (Intel Xeon).", "Together these used 24 vCPU-minutes."]}}